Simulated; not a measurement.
{"formula": "ZnGaAlO4", "space_group": "Imma", "property": "point defect", "of": {"defect": "Zn vacancy"}, "method": {"name": "r²SCAN supercell at one k-point, searched from several starting structures in PBEsol, corrected for its size, and set against HSE06's band edges", "program": "VASP 6.6.1, with our DFT code for the band edges and the permittivity, and pydefect 0.10.1 for the correction", "known_error": "This sort of defect wasn't checked systematically, but donors' levels deeper than 0.1 eV were 0.4 eV from measured ones on average, and anion vacancies' 0.6 eV, and localised holes were up to 0.8 eV too deep; formation energies were 0.5 eV off for Schottky and Frenkel pairs, nearly all in halides, and a like calculation of neutral oxygen vacancies was 0.8 eV off."}, "notes": ["Charges from +4 to −2 were calculated, in a supercell of 84 atoms whose images lie 10.0 Å apart. There, at one mean-value k-point, away from Γ, VASP relaxed 39 defect structures with PBEsol, and then, with r²SCAN, the best at each charge that the defect held. A relaxation stops, often at its first step in the second functional, once it is predicted to gain under 4 meV more in the first or 8 meV in the second, and that gain is counted. One that runs out of steps may have up to 50 meV left. The size correction (after Kumagai and Oba) uses a static permittivity of 9.4 to 9.7 by axis.", "At a charge of 0 or above, the vacancy's holes can bond the anions around it in many ways. So further starting structures brought those anions together, or moved one towards the empty site. The most promising new structures, if any, were also relaxed in r²SCAN, and count where it finds them clearly lower. A still lower one isn't ruled out.", "The remaining notes are on the crystal's structure and ground state.", "The gap in r²SCAN is typically 20 to 30% too narrow, by our tests."], "caution": "Some of these results are doubtful; see the notes after them.", "values": {"host_band_gap_eV": 5.1, "stable_charges": null, "transition_levels": [{"charges": "0/-1", "above_valence_band_eV": null, "below_conduction_band_eV": null}, {"charges": "-1/-2", "above_valence_band_eV": 2.24, "below_conduction_band_eV": 2.86, "kind": "hole localised at the defect"}], "formation_energy_with_fermi_level_at_valence_band_top_eV": {"+4": 1.96, "+2": 2.66, "0": null, "-1": 5.87, "-2": 8.1}, "formation_energy_with_fermi_level_in_mid_gap_eV": 3.0, "growth_for_these_energies": {"favours_the_defect": "most", "chemical_potentials_from_elements_at_0_K_eV": {"Zn": -2.55}, "in_equilibrium_with": ["the phases into which the crystal would decompose, in its place", "O₂ gas at 1000 K and 1 bar", "solid ZnGa₂O₄ from the Materials Project", "solid Ga₂O₃ from the Materials Project"]}, "opposite_growth": {"chemical_potentials_from_elements_at_0_K_eV": {"Zn": 0.0}, "in_equilibrium_with": ["the phases into which the crystal would decompose, in its place", "elemental Zn"], "adds_to_formation_energy_eV": 2.55}, "unpaired_electrons": {"-1": 1, "-2": 0}, "capture_of_a_carrier": {"charge_before": -1, "captures": "electron", "zero_phonon_line_eV": 2.86, "relaxation_energy_eV": 1.2, "mean_phonon_energy_meV": 72, "huang_rhys_factor": 16.7, "classical_barrier_to_nonradiative_capture_eV": 0.58, "emission_peak_if_radiative_eV": 1.66, "emission_width_at_300_K_eV": 0.73}}, "structure": {"cell": {"a": 5.76, "b": 5.835, "c": 8.22}, "sites": [["Zn", "4e", 0, 0.25, 0.6266], ["Ga", "4a", 0, 0, 0], ["Al", "4c", 0.25, 0.25, 0.25], ["O", "8h", 0, 0.0309, 0.2414], ["O", "8i", 0.2298, 0.25, 0.0176]], "relaxed_in": "r²SCAN", "starting_structure": "a calculated one from the Alexandria database"}, "ground_state": {"method": "r²SCAN", "program": "our DFT code", "energy_above_hull_meV_per_atom": 8, "magnetic_order": "none"}, "notes_on_the_results": {"notes": ["Aligned by the mean electrostatic potential, HSE06's valence-band top lies 0.88 eV below r²SCAN's, and its conduction-band bottom 0.29 eV above r²SCAN's, whose gap is 3.93 eV with the supercell's settings. Unless it is said below, a deep level stays put while those edges move, so its depth changes by that edge's shift.", "The level (0/−1) isn't given: a further hole may well be held like the one before it, but this method can't show how deeply. At the level (−1/−2) the hole is localised on a single O (one with 2 Al and 1 Ga neighbours). Its energy is taken from the orbital that it empties, in the distorted cell with that orbital filled, since r²SCAN would spread it out, and moves with the valence-band top from r²SCAN to HSE06.", "At a charge of −2, its 4 nearest O (at first 1.96 Å away) move about 0.1 Å outwards. At a charge of +2, with two unpaired electrons and 48% of the atoms' spin on one O, one O atom nearby moves 1.9 Å, into the empty site, and then has 1 O at 1.31 Å. At a charge of +4, one O atom nearby moves 1.8 Å, into the empty site, and then has 2 O at 1.35 to 1.50 Å, while one other O atom moves 1.7 Å towards the site, and 4 atoms have between them formed 3 O–O bonds of 1.35 to 1.50 Å. At a charge of −1 the defect has the localised hole. 74% of its orbital is on one O. The O's 2 bonds to Al, of 1.84 Å, lengthen by 0.09 Å, and its bond to Ga, of 1.90 Å, lengthens by 0.11 Å.", "These energies put the crystal 8 meV per atom above its competing phases of other formulas, which is within the functional's error, so it is taken as level with them, which narrows the chemical potentials' range or fixes them.", "At a charge of −1 the defect can capture an electron from the conduction-band bottom, which frees 2.86 eV. The atoms then move, by 1.6 amu^½ Å in mass-weighted distance, and give 1.20 eV to phonons, so the emission peaks at 1.66 eV. Of that relaxation, 0.40 eV is the correction for the cell's size, mostly for the ions' polarisation beyond it. The motion and its forces are only those within the cell. By the forces that set off that motion, the phonons' mean energy is 72 meV, and so the Huang–Rhys factor is 17. That makes the band 0.69 eV wide at half its height in the cold, and 0.73 eV at 300 K. The two states' parabolas cross 0.58 eV up, which is the classical barrier to capture without light. Any error in HSE06's gap passes into these energies. Stiff modes rule the phonons' mean energy, so the Huang–Rhys factor is a lower bound. In our tests in GaN, this method's emission peaks were 0.15 to 0.9 eV too low.", "These further numbers aren't settled. By r²SCAN's own states, at +4, +3, +2, +1, 0, −1 and −2, without the trapped one, the metastable (0/−1) lies 0.71 eV above the valence-band top, and (+2/−2) lies 1.36 eV above the valence-band top. A carrier in a wide orbital is counted from its band edge there, and moves with it from r²SCAN to HSE06. The energy of so spread a hole depends on the cell. At its one k-point, the perfect crystal's highest filled level lies 0.03 eV below the valence-band top.", "By this method a hole also traps itself in the perfect crystal, by 0.31 eV, so no more than the rest of its depth binds it to the defect. Whether a charge more positive than 0 is stable isn't known, since that turns on an energy that this method can't give.", "These numbers aren't settled, and are only for information. The charges that came out stable are +4, +2, −1 and −2. With the Fermi level at the valence-band top, the formation energy came out at 2.34 eV at a charge of +3, 4.15 eV at +1 and 5.62 eV or less at 0. A bound isn't a run's energy, but that of the next charge with a weakly bound carrier added. Counted from the valence-band top, the runs put the level (+4/+2) at 0.35 eV and the level (+2/−1) at 1.07 eV.", "O₂ is taken as no richer than at 1000 K and 1 bar, and all else is at 0 K. With the Fermi level less than 1.05 eV below the conduction-band bottom its energy is below zero, so it would form until it had pushed the Fermi level back.", "The size correction reaches 2.4 eV, so the energy at a charge of +4 is less sure. Each charge's spin was chosen at a k-point that splits degenerate levels, and in PBEsol unless another came close there, so a higher one may be the true one. Only the nearest neighbours are listed, so longer bonds may be left out. HSE06 often makes so wide a gap too narrow, by a few tenths of an eV or, in the widest, by over 2 eV, so levels may lie further from one edge or both than is given, and one just inside the true gap may be missed. The edges' error also passes into the formation energies of charged states, and of those with a shallow or localised carrier."]}, "run_times": {"this_property": ["Our DFT code, r²SCAN single point (14 atoms, 4×4×4 k-mesh): 5 s on 4 vCPUs (Intel Xeon 6975P-C).", "Our DFT code, HSE06 single point with band energies (14 atoms, 48 k-points, bands at 2 k-points): 25 s on 16 vCPUs (Intel Xeon).", "Our DFT code, r²SCAN single point with band energies (14 atoms, 5×5×5 k-mesh, bands at 4 k-points): 9 s on 4 vCPUs (Intel Xeon 6975P-C).", "Our DFT code, r²SCAN DFPT Γ-point phonons, permittivity and Born charges with their ground state (14 atoms, 4×4×4 k-mesh, further k-points of its own for the field's response): 63 s on 4 vCPUs (Intel Xeon 6975P-C).", "pydefect, finite-size charge corrections, 47 runs: 2 to 4 s each on 4 vCPUs (AMD EPYC), summing to 1.9 min.", "Its runs, timed or not, include those on the perfect crystal, and any on an element, but not those behind its hull of competing phases."]}}